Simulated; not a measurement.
{"formula": "Hf2(CN2)N2", "space_group": "P-3m1", "property": "point defect", "of": {"defect": "Tm on Hf's site"}, "method": {"name": "HSE06 supercell at one k-point, with the atoms held where r²SCAN left them after a search in PBEsol, and corrected for its size, with the 4f electrons of Tm held in the core, as many as Tm³⁺ has", "program": "VASP 6.6.1, with our DFT code for the band gap and the permittivities, and pydefect 0.10.1 for the correction", "known_error": "This sort of defect wasn't checked systematically, but donors' levels deeper than 0.1 eV were 0.3 eV from measured ones on average, and anion vacancies' 0.5 eV; any level at which the 4f shell of Tm gains or loses an electron is missing, and so is any charge that needs one."}, "notes": ["Charges from +1 to −1 were calculated, in a supercell of 63 atoms whose images lie 10.1 Å apart. There, at one mean-value k-point, away from Γ, VASP relaxed nine defect structures with PBEsol, and then, with r²SCAN, the best at each charge that the defect held. A relaxation stops, often at its first step in the second functional, once it is predicted to gain under 4 meV more in the first or 8 meV in the second, and that gain is counted. One that runs out of steps may have up to 50 meV left. The size correction (after Kumagai and Oba) uses a static permittivity of 16.9 to 18.3 by axis.", "VASP then ran HSE06 on three of the defect's structures and on the perfect cell, with the atoms held. Those are the states that were stable in r²SCAN or might become so, and the hybrid hasn't tested any other charge. The valence-band top is the perfect cell's highest level, moved by r²SCAN's step from its k-point to the true top, and the gap of 3.5 eV is HSE06's by our DFT code. These values leave out spin–orbit coupling, which hardly changes the ground state's gap.", "The 4f electrons of Tm are held in the core, so any band edge, level or trapping that they would bring is left out.", "This Tm has no valence electron left to give once the defect's charge is −1, so at +1 the further holes are on the host's atoms. Only the nearest neighbours are listed, so longer bonds may be left out.", "The remaining notes are on the crystal's structure and ground state.", "The gap in r²SCAN is typically 20 to 30% too narrow, by our tests."], "caution": "Some of these results are doubtful; see the notes after them.", "structure": {"cell": {"a": 3.515, "c": 8.04}, "sites": [["Hf", "2d", "1/3", "2/3", 0.3358], ["C", "1a", 0, 0, 0], ["N", "2c", 0, 0, 0.1524], ["N", "2d", "1/3", "2/3", 0.6057]], "relaxed_in": "r²SCAN", "starting_structure": "a calculated one, made by putting other elements into a structure from the Materials Project or the Crystallography Open Database and relaxing it with the learned potential PET-OMat"}, "values": {"host_band_gap_eV": 3.54, "stable_charges": [1, -1], "transition_levels": [{"charges": "+1/-1", "above_valence_band_eV": 0.47, "below_conduction_band_eV": 3.07}]}, "ground_state": {"method": "r²SCAN", "program": "our DFT code", "energy_above_hull_meV_per_atom": 0, "magnetic_order": "none"}, "notes_on_the_results": {"notes": ["As the Fermi level rises through the gap, the defect's charge goes from +1 to −1. (+1/−1) lies 0.47 eV above the valence-band top and 3.07 eV below the conduction-band bottom. It takes more than one electron at once (negative U), and there the charge 0 lies 0.29 eV higher.", "Counting from the valence-band top, the study from r²SCAN's energies, in the same gap, has (+1/−1) at 0.39 eV.", "At a charge of −1, it has 7 N at 2.20 to 2.55 Å, where Hf had 7 N at 2.08 to 2.51 Å. At a charge of +1, it has 7 N at 2.19 to 2.47 Å, where Hf had 7 N at 2.08 to 2.51 Å, and lies 0.5 Å off the site, and two N have formed a bond of 1.59 Å.", "HSE06 often makes so wide a gap too narrow, by a few tenths of an eV or, in the widest, by over 2 eV, so levels may lie further from one edge or both than is given, and one just inside the true gap may be missed."]}, "run_times": {"this_property": ["Our DFT code, r²SCAN single point (7 atoms, 144 k-points): 6 s on 4 vCPUs (AMD EPYC).", "Our DFT code, HSE06 single point with band energies (7 atoms, 144 k-points, bands at 1 k-point): 23 s on 16 vCPUs (AMD EPYC).", "Our DFT code, r²SCAN single point with band energies (7 atoms, 243 k-points, bands at 4 k-points): 6 s on 4 vCPUs (AMD EPYC).", "Our DFT code, r²SCAN DFPT Γ-point phonons, permittivity and Born charges with their ground state (7 atoms, 144 k-points, further k-points of its own for the field's response): 16 s on 16 vCPUs (AMD EPYC).", "pydefect, finite-size charge corrections, 13 runs: 2 to 4 s each on 4 vCPUs, summing to 33 s.", "Its runs, timed or not, include those on the perfect crystal, and the semilocal search for the defect's structures."]}}